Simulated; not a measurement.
{"formula": "Sn3(P2O7)2", "space_group": "P2_1/c", "property": "spin–orbit splittings at the band edges", "method": {"name": "r²SCAN with spin–orbit coupling", "program": "dft", "known_error": "In our tests on 11 semiconductors with no atom heavier than tellurium, r²SCAN's split-off energies were typically 5% under the measured ones (in Carrier and Wei, arXiv:cond-mat/0403409), while its gaps are usually too narrow, and its spin splittings have had only one test against measurement (Sakano et al., arXiv:1205.3005)."}, "notes": ["The bands, and so the gap, were made self-consistent with spin–orbit coupling, with no atom moved.", "The crystal has an inversion, which with time reversal keeps every level twofold, so no band's spins are split.", "Coordinates of k are in the reciprocal axes of the conventional cell.", "The remaining notes are on the crystal's structure and ground state.", "The gap in r²SCAN is typically 20 to 30% too narrow, by our tests."], "caution": "The crystal's structure or ground state is in some doubt; see the notes after the results.", "values": {"r²SCAN_gap_without_the_coupling_eV": 4.06, "r²SCAN_gap_with_the_coupling_eV": 4.05, "valence_top_at": "near k = (0.54, 0, −0.21)", "conduction_bottom_at": "zone-boundary point k = (0.5, 0.5, −0.5)", "valence_spin_splitting_meV": 0, "valence_spin_splitting_coefficient_α_eV_Å": 0, "conduction_spin_splitting_meV": 0, "conduction_spin_splitting_coefficient_α_eV_Å": 0}, "structure": {"cell": {"a": 9.184, "b": 8.867, "c": 7.804, "beta": 106.95}, "sites": [["Sn", "2a", 0, 0, 0], ["Sn", "4e", 0.3033, 0.0706, 0.706], ["P", "4e", 0.1385, 0.6836, 0.8716], ["P", "4e", 0.3341, 0.0298, 0.2854], ["O", "4e", -0.0037, 0.1385, 0.7895], ["O", "4e", 0.1489, 0.5943, 1.0389], ["O", "4e", 0.1368, 0.6469, 0.4033], ["O", "4e", 0.194, 0.0988, 0.1461], ["O", "4e", 0.289, 0.6446, 0.8126], ["O", "4e", 0.362, 0.1115, 0.4619], ["O", "4e", 0.5318, 0.5289, 0.2881]], "relaxed_in": "r²SCAN", "starting_structure": "a calculated one from the Alexandria database"}, "ground_state": {"method": "r²SCAN", "program": "dft", "energy_above_hull_meV_per_atom": 34, "magnetic_order": "none"}, "notes_on_the_results": {"notes": ["Without the coupling, neither edge is a threefold level that lies clear of the other bands, so no split-off energy is given.", "The remaining notes are on the crystal's structure and ground state.", "The crystal's relaxation moved far from the starting structure."]}, "run_times": {"this_property": ["r²SCAN+SOC single point with band energies (42 atoms, 16 k-points, with a search for the band edges over many further k-points): 48 s on 16 vCPUs (Intel Xeon)."]}}